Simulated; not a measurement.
{"formula": "Ca2ZnMoN4", "space_group": "Pmn2_1", "property": "band gap under pressure", "method": {"name": "r²SCAN, from cells of slightly less and more volume with the shape and atoms relaxed, at 0 K", "program": "dft", "known_error": "In our tests of r²SCAN on nine mostly stiff crystals without moments, the gap's dE/d ln V was on average 1.0 eV from the measured one and its dE/dP 7 meV per GPa, though a soft crystal's error per GPa can be many times that."}, "notes": ["The remaining notes are on the crystal's structure and ground state.", "The gap in r²SCAN is typically 20 to 30% too narrow, by our tests."], "caution": "Some of these results are doubtful; see the notes after them.", "values": {"gap_slope_with_pressure_meV_per_GPa": 17.2, "gap_slope_with_log_volume_eV": -1.8, "least_direct_gap_slope_with_log_volume_eV": -2.0, "hydrostatic_bulk_modulus_GPa": 105}, "structure": {"cell": {"a": 6.979, "b": 6.316, "c": 5.451}, "sites": [["Ca", "4b", 0.2477, 0.1837, 0], ["Zn", "2a", 0, 0.3357, 0.4855], ["Mo", "2a", 0, 0.661, 0.9794], ["N", "2a", 0, 0.3984, 0.1231], ["N", "2a", 0, 0.6223, 0.6465], ["N", "4b", 0.2296, 0.8106, 0.0518]], "relaxed_in": "r²SCAN", "starting_structure": "a calculated one from the Alexandria database"}, "ground_state": {"method": "r²SCAN", "program": "dft", "energy_above_hull_meV_per_atom": 41, "band_gap_eV": 2.62, "magnetic_order": "none"}, "notes_on_the_results": {"notes": ["With 2% less and more volume (steps of 0.02 in ln V), and the shape and atoms relaxed, the pressure changes by +2.20 and −2.00 GPa, which is a bulk modulus of 105 GPa. Each 1% of volume changes a by 0.34%, b by 0.21% and c by 0.45%.", "The r²SCAN gap changes by +36 meV when squeezed and by −36 meV when stretched, so dE/d ln V is −1.80 eV and dE/dP is 17.2 meV per GPa.", "The least direct gap changes by +39 meV when squeezed and by −41 meV when stretched, so its dE/d ln V is −2.00 eV and its dE/dP is 19.0 meV per GPa.", "In this method a strain lowers the structure's energy, so it is mechanically unstable, and these results are for it with its symmetry kept."]}, "run_times": {"this_property": ["r²SCAN relaxation in a fixed cell, 8 runs (16 atoms, 160 k-points): from 12 s (1 step) to 26 s (5 steps) on 16 vCPUs, summing to 2.8 min.", "r²SCAN single point with band energies, 3 runs (16 atoms, 48 k-points, bands at 50 k-points): 26 to 28 s each on 4 vCPUs (AMD EPYC), summing to 81 s.", "Together these used 50 vCPU-minutes."]}}